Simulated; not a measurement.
{"formula": "BaZr(BO3)2", "space_group": "R-3c", "property": "lattice thermal conductivity", "of": {"temperature_K": 600}, "method": {"name": "the phonons' Boltzmann equation with three-phonon, four-phonon and isotope scattering, and wave-like tunnelling between branches, on forces from r²SCAN", "program": "The DFT code, phono3py 4.13 and FourPhonon 1.3, with our own scripts for the force constants", "known_error": "In our tests near 300 K, some in PBEsol, crystals that were too anharmonic for this method or had imaginary modes came out at 0.3 to 4 times the measured value."}, "notes": ["Wavevectors q are in the reciprocal axes of the conventional cell.", "The remaining notes are on the crystal's structure and ground state.", "The gap in r²SCAN is typically 20 to 30% too narrow, by our tests."], "caution": "Some of these results are doubtful; see the notes after them.", "values": {"conductivity_W_per_m_K": null}, "structure": {"cell": {"a": 5.173, "c": 34.048}, "sites": [["Ba", "6a", 0, 0, 0.25], ["Zr", "6b", 0, 0, 0], ["B", "12c", 0, 0, 0.1309], ["O", "36f", 0.0347, 0.459, 0.2968]], "relaxed_in": "r²SCAN", "starting_structure": "a measured one from the Crystallography Open Database"}, "ground_state": {"method": "r²SCAN", "program": "dft", "energy_above_hull_meV_per_atom": 0, "magnetic_order": "none"}, "notes_on_the_results": {"notes": ["The conductivity isn't settled, since at 600 K the calculated widths of its phonons are on average 9.3% of their frequencies, and we trust this perturbation theory only up to 8%. Without four-phonon scattering, whose calculated rates are unsure once they are so high, the mean width would be 5.1%. The fitted force constants give no imaginary phonon.", "The solution itself came to 1.23 W/(m K), as a mean over directions. That and the figures below may be far off, and count as no values. In our tests, crystals that were too anharmonic mostly came out at 0.4 to 0.9 times their measured conductivities, but CuI at 4 times. The force constants were fitted to the forces in 70 randomly displaced supercells, with Born charges found by perturbation theory with r²SCAN.", "By direction, the solution came to 1.41 W/(m K) in the plane of a and b, and 0.88 along c.", "The heat capacity is 2.69 MJ/(m³ K). In displacements as large as classical thermal motion's, the cubic forces are 20% of the harmonic ones. The strongest bonds set that figure, which says little of a loosely held atom. Over all the modes, most of which carry little heat, the phonons' widths are on average 9.3% of their frequencies, and would be 5.1% without four-phonon scattering. Four-phonon collisions make 42% of the scattering of those that carry the heat.", "Half of the heat is carried by phonons below 75 cm⁻¹, and nine tenths below 351, in a spectrum that reaches 1397 and whose widest gap runs from 757 to 991. Half is carried by free paths of over 1.1 nm, in modes that hold 3.3% of the heat capacity. Half is carried by phonons that are faster than 2.1 km/s, and half by those that live longer than 0.62 ps. These medians follow whichever modes still carry the heat, so more scattering can raise them.", "By frequency, in steps of 100 cm⁻¹ from zero, the shares of the heat are 59, 21, 5, 7, 1, 0 and 1%, with 5% above 700. By branch, counted from the lowest at each wavevector, the first 6 carry 21, 10, 11, 3, 4 and 3%, and the other 54 together 48%.", "These are the 8 modes with the largest shares of the heat on this mesh of 441 wavevectors, each with its number of equivalent wavevectors, its frequency, speed and lifetime, and their joint share: branch 3 at q = (0, 0, 1/3), ×2, 15 cm⁻¹, 4.5 km/s, 40 ps, 4.8%; branch 1 at q = (1/7, 0, 1/3), ×6, 24 cm⁻¹, 2.6 km/s, 4.5 ps, 2.3%; branch 2 at q = (0, 1/7, 1/3), ×6, 39 cm⁻¹, 2.7 km/s, 4.0 ps, 2.2%; branch 1 at q = (0, 1/7, 1/3), ×6, 23 cm⁻¹, 2.5 km/s, 4.6 ps, 2.0%; branch 1 at q = (0, 1/7, 2/3), ×6, 30 cm⁻¹, 2.6 km/s, 5.0 ps, 2.0%; branch 1 at q = (1/7, 0, 2/3), ×6, 32 cm⁻¹, 2.8 km/s, 4.2 ps, 1.9%; branch 3 at q = (0, 0, 2/3), ×2, 30 cm⁻¹, 4.4 km/s, 10 ps, 1.6%; branch 1 at q = (1/7, 0, 0), ×6, 21 cm⁻¹, 2.0 km/s, 4.6 ps, 1.6%. The modes nearest Γ also stand for the longer waves that the mesh misses, so their shares, and those of the lowest frequencies, depend on the mesh. The four-phonon rates are sampled at random, so the lifetime and share of a mode that is scattered mostly that way can be far off.", "It would be 48% higher without four-phonon scattering, 1% higher with one isotope of each element, and 1% lower by relaxation times, which treat every collision as resisting the flow. Tunnelling between modes gives 51% of it, or 0.63 W/(m K), which is left out of the shares of the heat above. In grains of 100 nm, whose walls scatter every phonon, it is 1.20 W/(m K), or 98% as much. Of the heat in those grains, tunnelling aside, half is carried below 80 cm⁻¹ and nine tenths below 357, and the lowest three branches carry 39%. With the bulk crystal's tunnelling, the conductivity within such a grain is 1.39 W/(m K) along a, 1.39 along b and 0.81 along c. Tunnelling isn't calculated again for the mean values without four-phonon scattering, with one isotope of each element and in grains, but is held at 0.63 W/(m K).", "By the fitted force constants, the lowest optical mode at Γ is 58 cm⁻¹, moving the atoms mostly perpendicular to c, with 46% of its kinetic energy on O and 44% on Zr; and the lowest mode of the waves that double the cell, at q = (0, 0, 3/2), is 31 cm⁻¹, moving the atoms mostly perpendicular to c, with 37% of its kinetic energy on Ba, 31% on O and 26% on Zr. Under 40 cm⁻¹ the fit can be off by tens of cm⁻¹, and can hide a weak instability.", "At 600 K its phonons are strongly damped. Heat then also shifts their frequencies, which is left out, and can change the value by a third or more.", "A separate calculation of its harmonic spectrum, by frozen waves, found no imaginary mode at its own wavevectors."]}, "run_times": {"this_property": ["Drawing of randomly displaced supercells: 2 s on 4 vCPUs (AMD EPYC).", "r²SCAN single point, 60 runs: from 6 s (100 atoms, 2 k-points) to 22 s (100 atoms, 2×2×2 k-mesh) on 16 vCPUs (AMD EPYC), summing to 11 min.", "r²SCAN single point, 14 runs (60 atoms): from 9 s (3 k-points) to 17 s (4 k-points) on 4 vCPUs (AMD EPYC), summing to 3.4 min.", "r²SCAN DFPT permittivity and Born charges with their ground state (20 atoms, 49 k-points, further k-points of its own for the field's response): 13 s on 16 vCPUs (AMD EPYC).", "phono3py and FourPhonon, phonon Boltzmann transport with three-phonon scattering and randomly sampled four-phonon processes, after a fit of force constants to given forces (20 atoms, 441 three-phonon q-points): 5.8 min on 16 vCPUs (Intel Xeon).", "Together these used 4.7 vCPU-hours."]}}